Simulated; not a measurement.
{"formula": "La5P4S", "space_group": "Immm", "property": "relaxed structure and formation energy", "method": {"name": "r²SCAN+rVV10", "program": "dft"}, "notes": ["A learned potential took the relaxation's first steps, and DFT finished it. No distortion of lower symmetry was looked for, except any that an order of spins or orbitals brings, so the crystal may be unstable against one.", "The hull is built from a list of measured and predicted phases of these elements, in the same method. Most of those were relaxed by a learned potential and then loosely by DFT, which in a few left the potential's cell as it was.", "The states at the Fermi level are averaged over about 0.1 eV.", "A label such as La1 counts that element's sites, in the structure's order.", "The formation energy is relative to double hcp La, black P (measured enthalpies usually start from red P or else from white P, which lies higher) and orthorhombic S₈.", "Our list of phases has no other structure of this formula, so none was compared."], "structure": {"cell": {"a": 4.254, "b": 6.009, "c": 21.259}, "sites": [["La", "2a", 0, 0, 0], ["La", "4i", 0, 0, 0.2001], ["La", "4i", 0, 0, 0.3977], ["P", "4j", 0.5, 0, 0.0985], ["P", "4j", 0.5, 0, 0.3013], ["S", "2d", 0.5, 0, 0.5]], "relaxed_in": "r²SCAN+rVV10", "before_relaxation": {"source": "a calculated one from the Alexandria database", "space_group": "Immm", "cell": {"a": 4.257, "b": 6.012, "c": 21.277}, "sites": [["La", "2a", 0, 0, 0], ["La", "4i", 0, 0, 0.2001], ["La", "4i", 0, 0, 0.3976], ["P", "4j", 0.5, 0, 0.0986], ["P", "4j", 0.5, 0, 0.3012], ["S", "2d", 0.5, 0, 0.5]]}}, "values": {"formation_energy_eV_per_atom": -1.992, "energy_above_hull_meV_per_atom": 4, "cohesive_energy_eV_per_atom": 5.83, "band_gap_eV": 0.0, "states_at_fermi_level_per_eV_per_atom": 0.21, "unenhanced_sommerfeld_coefficient_mJ_per_K2_per_mol_of_atoms": 0.51, "density_g_per_cm3": 5.2, "volume_Å3_per_atom": 27.17, "magnetic_order": "none", "dimensions_of_bonding": 3, "is_polar": false, "nearest_neighbours_Å": {"La–P": 2.95, "La–S": 3.0}, "neighbours": {"La1": "4 P at 2.99 Å and 2 S at 3.00 Å [LaP₄S₂ octahedron]", "La2": "6 P (2 at 3.00 and 4 at 3.03 Å) [LaP₆ octahedron]", "La3": "4 P (2 at 2.95 and 2 at 3.01 Å) and 2 S at 3.04 Å [LaP₄S₂ octahedron]", "P1": "6 La (2 at 2.99, 2 at 3.01 and 2 at 3.03 Å)", "P2": "6 La (2 at 2.95, 2 at 3.00 and 2 at 3.03 Å)", "S": "6 La (2 at 3.00 and 4 at 3.04 Å)"}, "lowest_mixture_of_other_formulas": [{"formula": "La6P5S", "space_group": "C2/m", "share_of_atoms": 0.8, "formation_energy_eV_per_atom": -1.971, "structure_is_from": "Alexandria"}, {"formula": "La3P2S", "space_group": "Immm", "share_of_atoms": 0.2, "formation_energy_eV_per_atom": -2.094, "structure_is_from": "Alexandria"}], "energy_above_that_mixture_meV_per_atom": 4}, "notes_on_the_results": {"notes": ["Through their 4 P and 2 S, La1 and La3 each share edges with 12 La, and corners with 6 La (La–S/P–La 177 to 180°). Through its 6 P, La2 shares edges with 12 La, and corners with 6 La (La–P–La 179°).", "The relaxed crystal is itself among the listed phases, one from Alexandria.", "No lower state came from starting with parallel spins."], "on_the_method": {"known_error": "On compounds with a large volume per atom in our tests, it missed measured formation enthalpies by 0.06 eV per atom and volumes by 1.7% on average. Its competing phases and elements may have used any of our builds. Put on one zero, their energies agreed within 0.13 meV per atom in nine of ten, but about one magnetic run in fifty ended in another state."}}, "run_times": {"relaxation_and_ground_state": ["The learned potential PET-MAD, first guess at the structure, which DFT may not use (10 atoms): 11 s on 4 vCPUs (AMD EPYC).", "r²SCAN+rVV10 single point, 2 runs (10 atoms): 12 s (36 k-points, spin-polarised) and 15 s (120 k-points, light settings) on 4 vCPUs.", "r²SCAN+rVV10 single point, 3 runs (10 atoms): from 6 s (120 k-points, spin-polarised, light settings) to 9 s (336 k-points) on 16 vCPUs (AMD EPYC), summing to 22 s.", "r²SCAN+rVV10 relaxation (10 atoms, 200 k-points, 4 steps): 9 s on 16 vCPUs (AMD EPYC).", "r²SCAN+rVV10 single point with band energies (10 atoms, 160 k-points, bands at 142 k-points): 16 s on 16 vCPUs (AMD EPYC).", "Together these used 15 vCPU-minutes."]}}